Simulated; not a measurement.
{"series": "Permittivity and gap: Ruddlesden–Popper Ba₂MO₄, as a (001) film at −2% biaxial strain", "what_changes": "M", "about": "These values are gathered from the members' own records, and the series may have further members that aren't given here. A pair of members is compared in the methods that have both. The methods disagree on it if two put it in opposite orders, each by more than any stated margin, and it's otherwise too close to tell if one is within that margin. Signs are counted likewise. A percentage is null where the mean size is within the margin. Agreement between methods doesn't show that they're right.", "quantities": [{"quantity": "1000 over the static permittivity normal to the film", "methods_and_checks": [{"for": ["Hf", "Zr"], "about": "DFT in VASP at 0 K, in small ordered cells, from structures that the learned potential PET-MAD proposed. Each functional has its own relaxations. A ferroelectric cell's permittivity is that of one frozen domain. So a dopant or strain that makes it more polar can lower it here, and yet raise it at room temperature, by bringing the Curie point nearer. No such permittivity has a check against measurements. Of the checks against measurements that bear on such cells, r²SCAN+rVV10 passed 2 and missed 1, as the members' records say."}, {"for": ["Ti"], "about": "DFT in VASP at 0 K, in small ordered cells, from structures that the learned potential PET-MAD proposed. Each functional has its own relaxations. A ferroelectric cell's permittivity is that of one frozen domain. So a dopant or strain that makes it more polar can lower it here, and yet raise it at room temperature, by bringing the Curie point nearer. No such permittivity has a check against measurements. Of the checks against measurements that bear on such cells, r²SCAN+rVV10 passed 2 and missed 3, as the members' records say."}], "members": [{"member": "Hf", "r²SCAN+rVV10": 49.0, "PBEsol": 44.3, "LDA": 46.1}, {"member": "Ti", "r²SCAN+rVV10": 45.8, "PBEsol": 43.0, "LDA": 45.7}, {"member": "Zr", "note": "Its own record lists a doubt.", "r²SCAN+rVV10": 44.5, "PBEsol": 40.7, "LDA": 44.5}], "agreement": {"margin": 0.5, "all methods": {"on_each_member's_sign": {"agree": 3, "disagree": 0}, "on_each_pair's_order": {"agree": 2, "disagree": 0, "too_close_to_tell": 1}}, "PBEsol against r²SCAN+rVV10": {"on_each_member's_sign": {"agree": 3, "disagree": 0}, "on_each_pair's_order": {"agree": 3, "disagree": 0}, "mean_difference": -3.77, "mean_absolute_difference_as_percent_of_the_mean_size": 8.1, "mean_absolute_difference_in_changes_between_members_as_percent_of_their_mean_size": 42.2}, "LDA against r²SCAN+rVV10": {"on_each_member's_sign": {"agree": 3, "disagree": 0}, "on_each_pair's_order": {"agree": 2, "disagree": 0, "too_close_to_tell": 1}, "mean_difference": -1.0, "mean_absolute_difference_as_percent_of_the_mean_size": 2.2, "mean_absolute_difference_in_changes_between_members_as_percent_of_their_mean_size": 64.4}}}, {"quantity": "1000 over the mean static permittivity", "methods_and_checks": [{"for": ["Hf", "Zr"], "about": "DFT in VASP at 0 K, in small ordered cells, from structures that the learned potential PET-MAD proposed. Each functional has its own relaxations. A ferroelectric cell's permittivity is that of one frozen domain. So a dopant or strain that makes it more polar can lower it here, and yet raise it at room temperature, by bringing the Curie point nearer. No such permittivity has a check against measurements. Of the checks against measurements that bear on such cells, r²SCAN+rVV10 passed 2 and missed 1, as the members' records say."}, {"for": ["Ti"], "about": "DFT in VASP at 0 K, in small ordered cells, from structures that the learned potential PET-MAD proposed. Each functional has its own relaxations. A ferroelectric cell's permittivity is that of one frozen domain. So a dopant or strain that makes it more polar can lower it here, and yet raise it at room temperature, by bringing the Curie point nearer. No such permittivity has a check against measurements. Of the checks against measurements that bear on such cells, r²SCAN+rVV10 passed 2 and missed 3, as the members' records say."}], "members": [{"member": "Hf", "r²SCAN+rVV10": 42.9, "PBEsol": 36.2, "LDA": 37.6}, {"member": "Ti", "r²SCAN+rVV10": 14.4, "PBEsol": 15.2, "LDA": 21.4}, {"member": "Zr", "note": "Its own record lists a doubt.", "r²SCAN+rVV10": 36.4, "PBEsol": 30.1, "LDA": 31.9}], "agreement": {"margin": 0.5, "all methods": {"on_each_member's_sign": {"agree": 3, "disagree": 0}, "on_each_pair's_order": {"agree": 3, "disagree": 0}}, "PBEsol against r²SCAN+rVV10": {"on_each_member's_sign": {"agree": 3, "disagree": 0}, "on_each_pair's_order": {"agree": 3, "disagree": 0}, "mean_difference": -4.07, "mean_absolute_difference_as_percent_of_the_mean_size": 14.7, "mean_absolute_difference_in_changes_between_members_as_percent_of_their_mean_size": 26.3}, "LDA against r²SCAN+rVV10": {"on_each_member's_sign": {"agree": 3, "disagree": 0}, "on_each_pair's_order": {"agree": 3, "disagree": 0}, "mean_difference": -0.933, "mean_absolute_difference_as_percent_of_the_mean_size": 17.9, "mean_absolute_difference_in_changes_between_members_as_percent_of_their_mean_size": 43.2}}}, {"quantity": "the permittivity between fields of ±1 MV/cm normal to the film", "methods_and_checks": [{"for": ["Hf", "Zr"], "about": "DFT in VASP at 0 K, in small ordered cells, from structures that the learned potential PET-MAD proposed. Each functional has its own relaxations. For such cells it has no check against measurements."}, {"for": ["Ti"], "about": "DFT in VASP at 0 K, in small ordered cells, from structures that the learned potential PET-MAD proposed. Each functional has its own relaxations. Of the checks against measurements that bear on such cells, r²SCAN+rVV10 passed none and missed 1, as the members' records say."}], "members": [{"member": "Hf", "r²SCAN+rVV10": 20.3, "PBEsol": 22.6, "LDA": 21.7}, {"member": "Ti", "r²SCAN+rVV10": 21.8, "PBEsol": 23.2, "LDA": 21.9}, {"member": "Zr", "note": "Its own record lists a doubt.", "r²SCAN+rVV10": 22.5, "PBEsol": 24.5, "LDA": 22.5}], "agreement": {"margin": 0.7, "all methods": {"on_each_member's_sign": {"agree": 3, "disagree": 0}, "on_each_pair's_order": {"agree": 1, "disagree": 0, "too_close_to_tell": 2}}, "PBEsol against r²SCAN+rVV10": {"on_each_member's_sign": {"agree": 3, "disagree": 0}, "on_each_pair's_order": {"agree": 1, "disagree": 0, "too_close_to_tell": 2}, "mean_difference": 1.9, "mean_absolute_difference_as_percent_of_the_mean_size": 8.8, "mean_absolute_difference_in_changes_between_members_as_percent_of_their_mean_size": 40.9}, "LDA against r²SCAN+rVV10": {"on_each_member's_sign": {"agree": 3, "disagree": 0}, "on_each_pair's_order": {"agree": 1, "disagree": 0, "too_close_to_tell": 2}, "mean_difference": 0.5, "mean_absolute_difference_as_percent_of_the_mean_size": 2.3, "mean_absolute_difference_in_changes_between_members_as_percent_of_their_mean_size": 63.6}}}, {"quantity": "the gap, in eV", "methods_and_checks": ["DFT in VASP at 0 K, in small ordered cells, from structures that the learned potential PET-MAD proposed. Each functional has its own relaxations, but for the hybrids and any G₀W₀, which are on the r²SCAN+rVV10 structures. Of the checks against measurements that bear on such cells, HSE06 passed 1 and missed none, as the members' records say."], "members": [{"member": "Hf", "r²SCAN+rVV10": 3.73, "PBEsol": 3.31, "LDA": 3.23, "HSE06": 4.81, "dielectric-dependent hybrid": 5.31}, {"member": "Ti", "r²SCAN+rVV10": 2.3, "PBEsol": 1.86, "LDA": 1.83, "HSE06": 3.42, "dielectric-dependent hybrid": 3.61}, {"member": "Zr", "note": "Its own record lists a doubt.", "r²SCAN+rVV10": 3.77, "PBEsol": 3.17, "LDA": 3.2, "HSE06": 4.8, "dielectric-dependent hybrid": 5.25}], "agreement": {"margin": 0.02, "all methods": {"on_each_member's_sign": {"agree": 3, "disagree": 0}, "on_each_pair's_order": {"agree": 2, "disagree": 1}}, "PBEsol against r²SCAN+rVV10": {"on_each_member's_sign": {"agree": 3, "disagree": 0}, "on_each_pair's_order": {"agree": 2, "disagree": 1}, "mean_difference": -0.487, "mean_absolute_difference_as_percent_of_the_mean_size": 14.9, "mean_absolute_difference_in_changes_between_members_as_percent_of_their_mean_size": 12.2}, "LDA against r²SCAN+rVV10": {"on_each_member's_sign": {"agree": 3, "disagree": 0}, "on_each_pair's_order": {"agree": 2, "disagree": 1}, "mean_difference": -0.513, "mean_absolute_difference_as_percent_of_the_mean_size": 15.7, "mean_absolute_difference_in_changes_between_members_as_percent_of_their_mean_size": 6.8}, "HSE06 against r²SCAN+rVV10": {"on_each_member's_sign": {"agree": 3, "disagree": 0}, "on_each_pair's_order": {"agree": 2, "disagree": 0, "too_close_to_tell": 1}, "mean_difference": 1.08, "mean_absolute_difference_as_percent_of_the_mean_size": 33.0, "mean_absolute_difference_in_changes_between_members_as_percent_of_their_mean_size": 6.1}, "dielectric-dependent hybrid against r²SCAN+rVV10": {"on_each_member's_sign": {"agree": 3, "disagree": 0}, "on_each_pair's_order": {"agree": 2, "disagree": 1}, "mean_difference": 1.46, "mean_absolute_difference_as_percent_of_the_mean_size": 44.6, "mean_absolute_difference_in_changes_between_members_as_percent_of_their_mean_size": 18.4}}}]}